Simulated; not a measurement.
{"series": "Single impacts of Ar at 25 eV on amorphous Si₃N₄, along the normal, aimed at point 1 of an evenly scattered sequence", "what_changes": "the surface's ending or coverage, and with it the atoms at the aim", "about": "These values are gathered from the members' own records, and the series may have further members that aren't given here. A pair of members is compared in the methods that have both. The methods disagree on it if two put it in opposite orders, each by more than any stated margin, and it's otherwise too close to tell if one is within that margin. Signs are counted likewise. A percentage is null where the mean size is within the margin. Agreement between methods doesn't show that they're right.", "quantities": [{"quantity": "the share of its energy that the projectile takes away, in %", "methods_and_checks": ["Each value is from one trajectory of a neutral atom into a slab at rest, by Born–Oppenheimer dynamics in VASP in the functional that is named. It hasn't been checked against measurements. The periodic cells are small, which can change what leaves and the damage. Such cells were tested against much larger ones with Ar, on a learned potential. Where either cell lost an atom off its top, both lost as many in about 70%. The counts of broken bonds differed by 28% of their mean. Bonds are judged by distance."], "members": [{"member": "a rearranged form of amorphous Si₃N₄ with F and NH", "note": "In r²SCAN: The Ar is reflected, and keeps 2.62 eV (10.5% of its energy). Nothing else leaves within 318 fs. No bond is left broken or new. Its own record lists a doubt.", "r²SCAN": 10.5}, {"member": "a rearranged form of amorphous Si₃N₄ with NH₂ and NH", "note": "In r²SCAN: The Ar is reflected, and keeps 3.24 eV (13.0% of its energy). Nothing else leaves within 301 fs. No bond is left broken or new. Its own record lists a doubt.", "r²SCAN": 13.0}]}, {"quantity": "the projectile's greatest depth beneath the top layer of Si atoms, in Å", "methods_and_checks": ["Each value is from one trajectory of a neutral atom into a slab at rest, by Born–Oppenheimer dynamics in VASP in the functional that is named. It hasn't been checked against measurements. That layer's height is the one above which the slab at rest has about one such atom per 30 Å²."], "members": [{"member": "a rearranged form of amorphous Si₃N₄ with F and NH", "note": "Its highest Si, which is bonded to 3 N and 1 F, lies 0.5 Å above that layer, and its highest atom of any kind 2.0 Å. Its own record lists a doubt.", "r²SCAN": -1.19}, {"member": "a rearranged form of amorphous Si₃N₄ with NH₂ and NH", "note": "Its highest Si, which is bonded to 4 N, lies 1.3 Å above that layer, and its highest atom of any kind 3.6 Å. Its own record lists a doubt.", "r²SCAN": 1.31}]}, {"quantity": "the greatest kinetic energy of any of the slab's atoms, in eV", "methods_and_checks": ["Each value is from one trajectory of a neutral atom into a slab at rest, by Born–Oppenheimer dynamics in VASP in the functional that is named. It hasn't been checked against measurements."], "members": [{"member": "a rearranged form of amorphous Si₃N₄ with F and NH", "note": "Its own record lists a doubt.", "r²SCAN": 4.25}, {"member": "a rearranged form of amorphous Si₃N₄ with NH₂ and NH", "note": "Its own record lists a doubt.", "r²SCAN": 5.1}]}, {"quantity": "the potential energy at the step with the greatest force on the projectile, in eV", "methods_and_checks": ["Single points in VASP on structures from one r²SCAN trajectory for each member, counted from the slab at rest and the projectile far away. All the methods share those structures, and what an impact leaves is partly chance, so their agreement doesn't make a jump between members a trend. No such energy has been checked against a measurement."], "members": [{"member": "a rearranged form of amorphous Si₃N₄ with F and NH", "note": "Its own record lists a doubt.", "r²SCAN": 12.32, "r²SCAN+rVV10": 12.14, "PBEsol": 11.61, "RPBE": 12.88}, {"member": "a rearranged form of amorphous Si₃N₄ with NH₂ and NH", "note": "Its own record lists a doubt.", "r²SCAN": 8.36, "r²SCAN+rVV10": 8.14, "PBEsol": 7.72, "RPBE": 9.05, "HSE06": 8.37}], "agreement": {"margin": 0.2, "all methods": {"on_each_member's_sign": {"agree": 2, "disagree": 0}, "on_each_pair's_order": {"agree": 1, "disagree": 0}}, "r²SCAN+rVV10 against r²SCAN": {"on_each_member's_sign": {"agree": 2, "disagree": 0}, "on_each_pair's_order": {"agree": 1, "disagree": 0}, "mean_difference": -0.2, "mean_absolute_difference_as_percent_of_the_mean_size": 1.9, "mean_absolute_difference_in_changes_between_members_as_percent_of_their_mean_size": 1.0}, "PBEsol against r²SCAN": {"on_each_member's_sign": {"agree": 2, "disagree": 0}, "on_each_pair's_order": {"agree": 1, "disagree": 0}, "mean_difference": -0.675, "mean_absolute_difference_as_percent_of_the_mean_size": 6.5, "mean_absolute_difference_in_changes_between_members_as_percent_of_their_mean_size": 1.8}, "RPBE against r²SCAN": {"on_each_member's_sign": {"agree": 2, "disagree": 0}, "on_each_pair's_order": {"agree": 1, "disagree": 0}, "mean_difference": 0.625, "mean_absolute_difference_as_percent_of_the_mean_size": 6.0, "mean_absolute_difference_in_changes_between_members_as_percent_of_their_mean_size": 3.3}}}]}